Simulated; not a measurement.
{"formula": "Ba6Te3Se2S", "space_group": "C2/m", "property": "Bader charges", "method": {"name": "r²SCAN+rVV10, with Bader's analysis of the density", "program": "our DFT code", "known_error": "In our tests on over 100 crystals, our DFT code's and VASP's mean charges of an element differed by 0.01 e in the median, and by about 0.3 e at most, in perchlorates, where our DFT code's match a calculation with all the electrons."}, "notes": ["A Bader charge is not an oxidation state: in a salt it's usually smaller, and in an alloy it also counts how the atoms share the space.", "Our own script averages the atoms' charges, and gives any maximum of the density on a bond between two like atoms of a non-metal or metalloid to those atoms.", "The values leave out spin–orbit coupling.", "The remaining notes are on the crystal's structure and ground state.", "The gap in r²SCAN+rVV10 is typically 20 to 30% too narrow, by our tests.", "With spin–orbit coupling a gap in r²SCAN+rVV10 is usually too narrow, so it needn't be nearer the real one than the gap without."], "values": {"mean_charges_e": {"Ba": 1.43, "Te": -1.4, "Se": -1.45, "S": -1.49}, "mean_basin_volumes_Å3": {"Ba": 29.1, "Te": 53.9, "Se": 44.6, "S": 40.8}}, "structure": {"cell": {"a": 20.895, "b": 4.782, "c": 9.597, "beta": 103.52}, "sites": [["Ba", "4i", 0.1607, 0, 0.5899], ["Ba", "4i", 0.1699, 0, 0.0751], ["Ba", "4i", 0.4974, 0, 0.2642], ["Te", "2a", 0, 0, 0], ["Te", "4i", 0.3324, 0, 0.6659], ["Se", "4i", 0.334, 0, 0.1678], ["S", "2c", 0, 0, 0.5]], "relaxed_in": "r²SCAN+rVV10", "starting_structure": "a calculated one from the Alexandria database"}, "ground_state": {"method": "r²SCAN+rVV10", "program": "our DFT code", "energy_above_hull_meV_per_atom": 21, "magnetic_order": "none"}, "run_times": {"this_property": ["Our DFT code, r²SCAN+rVV10 single point with Bader charges (12 atoms, 96 k-points): 26 s on 16 vCPUs (AMD EPYC)."]}}